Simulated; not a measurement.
{"material": "bilayer TaFe₂Te₃", "family": "van der Waals bilayers", "design": {"layer": "TaFe2Te3"}, "joint": "bilayer TaFe₂Te₃", "method": "Two layers in vacuum, at 0 K, with their atoms and lattice relaxed in r²SCAN+rVV10 (PAW, 500 eV, and 700 eV for the lattice). They are also pressed up to 1.2 Å closer and relaxed again, and the lower minimum is kept. Stiffnesses are those between the layers' centres of mass, with each plane of atoms free to move as a whole, and that for shear is the mean of two directions. The parted layers keep the joint's lattice. Where a crystal has two unlike gaps that alternate, only one is calculated. Band gaps are found on a k-mesh, where any spin–orbit shift is r²SCAN's, and any shift to HSE06 is interpolated from a mesh that may be coarser. Energies and forces have no spin–orbit coupling or dipole correction. No other stacking, magnetic order or charge-density wave is sought.", "check_against_measurements": {"summary": "Against the shear modes of few-layer graphene, hBN and 18 stacks of chalcogenides, measured by Raman scattering or pump and probe, the mean shear stiffness was 38% off in a change between two of them, and it met the check's bar only without Bi₂Te₃ (Zhao et al., 2014), which had been set aside beforehand. It was too low in every case, and by 26 to 62% in the tellurides, among them MnBi₂Te₄ (Bartram et al., 2022), the only magnet or ternary, and one crystal's softer direction was threefold off (Froehlicher et al., 2017). Against breathing modes the normal stiffness was too low in 17 of 20 crystals, and most of its error is from Bi₂Te₃ and MnBi₂Te₄, whose measurements others contradict. The gap was 0.15 Å wider on average than 26 bulk crystals' (Crystallography Open Database), or 0.08 Å without the four whose outermost atoms are pnictogens. The work of separation missed its bar, and at 0.19 J/m² off in a change did no better than predicting none.", "properties": {"shear stiffness": {"bar": "met", "least_change_taken_as_resolved": "40%"}, "normal stiffness": {"bar": "missed, with an error in a change of 76% on all 20 crystals, against a bar of 28%, and 104% for predicting no change", "least_change_taken_as_resolved": "80%"}, "gap between the layers": {"bar": "missed, with an error in a change of 0.33 Å, against a bar of 0.15, and 0.64 for predicting no change", "least_change_taken_as_resolved": "0.35 Å"}}, "failed": {"work of separation": "an error in a change of 0.19 J/m², against a bar of 0.10 and 0.19 for predicting no change"}}, "start": "The layers began as they lie in a library's structure of the crystal, which a learned potential had relaxed. The library doesn't list that structure as measured. Their gap began at 3.70 Å. Once relaxed, they were pressed 1.2 Å closer and relaxed again, which led to the same energy, within 0.002 J/m².", "spins": "The spins began parallel. The cell's moment is 18.98 μB.", "k_mesh": [15, 5], "values": {"normal_stiffness_GPa_per_nm": 54.1, "breathing_mode_per_cm": 23.4, "breathing_mode_share_of_rigid_motion": 1.0, "shear_stiffness_GPa_per_nm": 15.3, "shear_modes_per_cm": [11.7, 13.1], "gap_between_outermost_nuclei_angstrom": 3.188, "nearest_atoms": "Te–Te", "nearest_distance_angstrom": 3.89, "work_of_separation_J_per_m2": 0.338, "rigid_pull_angstrom_and_J_per_m2": [[-0.359, 0.0503], [-0.179, 0.0106], [0.001, 0.0], [0.181, 0.0078], [0.361, 0.0265], [0.541, 0.0508], [0.721, 0.0774], [0.901, 0.1041], [1.081, 0.1294]], "one_layer_as_it_lies_in_the_joint": {"method": "r²SCAN+rVV10 without spin–orbit coupling", "band_gap_eV": 0}, "bilayer": {"method": "r²SCAN+rVV10 without spin–orbit coupling", "band_gap_eV": 0}}, "structure_before_relaxing": {"lattice_angstrom": [[3.6647, 0.0, 0.0], [0.0, 10.979, 0.0], [0.0, 0.0, 25.92]], "symbols": ["Ta", "Te", "Te", "Fe", "Fe", "Te", "Te", "Fe", "Ta", "Fe", "Te", "Te", "Ta", "Te", "Te", "Fe", "Fe", "Te", "Te", "Fe", "Ta", "Fe", "Te", "Te"], "positions_angstrom": [[2.749, 4.834, 9.265], [0.916, 6.188, 11.109], [2.749, 2.61, 10.953], [0.916, 6.757, 8.449], [0.916, 2.571, 9.104], [0.916, 4.437, 7.194], [2.749, 8.063, 7.12], [2.749, 7.494, 9.78], [0.916, 9.417, 8.964], [2.749, 0.701, 9.125], [0.916, 0.662, 7.276], [2.749, 9.814, 11.034], [2.749, 1.562, 16.956], [0.916, 2.916, 18.8], [2.749, 10.317, 18.644], [0.916, 3.485, 16.14], [0.916, 10.278, 16.795], [0.916, 1.165, 14.886], [2.749, 4.791, 14.811], [2.749, 4.222, 17.471], [0.916, 6.145, 16.655], [2.749, 8.408, 16.816], [0.916, 8.369, 14.967], [2.749, 6.542, 18.726]], "layer": [0, 0, 0, 0, 0, 0, 0, 0, 0, 0, 0, 0, 1, 1, 1, 1, 1, 1, 1, 1, 1, 1, 1, 1]}, "structure": {"lattice_angstrom": [[3.6739, 0.0, 0.0], [0.0, 10.9318, 0.0], [0.0, 0.0, 25.92]], "symbols": ["Ta", "Te", "Te", "Fe", "Fe", "Te", "Te", "Fe", "Ta", "Fe", "Te", "Te", "Ta", "Te", "Te", "Fe", "Fe", "Te", "Te", "Fe", "Ta", "Fe", "Te", "Te"], "positions_angstrom": [[2.755, 4.774, 9.58], [0.918, 6.096, 11.365], [2.755, 2.608, 11.258], [0.918, 6.826, 8.719], [0.918, 2.645, 9.363], [0.918, 4.486, 7.495], [2.755, 8.207, 7.404], [2.755, 7.485, 10.057], [0.918, 9.535, 9.193], [2.755, 0.725, 9.403], [0.918, 0.764, 7.505], [2.755, 9.825, 11.283], [2.755, 1.397, 16.726], [0.918, 2.725, 18.515], [2.755, 10.167, 18.414], [0.918, 3.447, 15.862], [0.918, 10.206, 16.516], [0.918, 1.107, 14.636], [2.755, 4.836, 14.554], [2.755, 4.106, 17.2], [0.918, 6.158, 16.339], [2.755, 8.287, 16.556], [0.918, 8.324, 14.661], [2.755, 6.446, 18.424]], "layer": [0, 0, 0, 0, 0, 0, 0, 0, 0, 0, 0, 0, 1, 1, 1, 1, 1, 1, 1, 1, 1, 1, 1, 1]}, "run_times": ["r²SCAN+rVV10 relaxation of the lattice in the DFT code, 2 runs (24 atoms): 1,668 to 2,092 s each on 16 vCPUs (Intel Xeon).", "r²SCAN+rVV10 relaxation, 3 runs (12 to 24 atoms): 92 to 309 s each on 16 vCPUs (AMD EPYC, Intel Xeon).", "r²SCAN+rVV10 single points, 90 runs (24 atoms): 51 to 380 s each on 16 vCPUs (AMD EPYC, Intel Xeon).", "r²SCAN+rVV10 band edges, 2 runs (12 to 24 atoms): 102 to 261 s each on 16 vCPUs (AMD EPYC)."]}